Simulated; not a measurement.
{"material": "amorphous Ba₀.₆Hf₀.₄O₁.₄ on 4H-SiC", "family": "amorphous insulators on GaN and silicon carbide", "design": {"channel": "4H-SiC", "host": "Ba", "guest": "Hf", "share": 0.4, "nitrogen": 0}, "what": "one periodic stack of amorphous Ba₀.₆Hf₀.₄O₁.₄ and 4H-SiC(0001), with two interfaces", "formula": "Ba21Hf14C120H24O61Si120", "method": "Quenched from the melt with the learned potential PET-MAD, and partly relaxed in r²SCAN with the channel's inner planes held. The barriers use this stack's line-up, HSE06 edges for the channel, and dielectric-dependent PBE0 edges for the vibrating glass. The channel is two mirrored halves, whose backs are capped with hydrogen and face each other across a gap.", "check_against_measurements": {"summary": "Barriers for holes were compared with 18 photoemission values from three groups, mostly of simple oxides on GaN. A change of insulator within one group's values was 0.63 eV off, against 1.03 eV for predicting no change, but among the metal oxides alone it was hardly better than predicting no change. Barriers for electrons failed the same check (1.6 eV off, no better than no change), and oxynitrides, the interface's own dipole and the other properties are unchecked.", "properties": {"barrier for holes": {"bar": "missed, with an error in a change of 0.63 eV, where 0.5 was allowed and predicting no change gives 1.03", "least_change_taken_as_resolved": "0.65 eV"}}, "failed": {"barrier for electrons": "an error in a change of 1.63 eV, against a bar of 0.50 and 1.60 for predicting no change"}}, "known_limit": "Against 12 measured cases on GaN and SiC, ten of this method's conduction edges were within about 0.8 eV, as often high as low. MgO's was about 3 eV too low, and that of an oxide of Al and Ti 1.5 eV too high. So a change in the barrier for electrons between insulators was no better than predicting none.", "caveats": ["By our own rule, a cell is partly crystallised if its cations' strongest Bragg peak is over half a perfect crystal's. Glassy ones have 0.15 to 0.4 of it, and some lie between.", "The hybrid's gaps of these glasses can miss those of real films by about 2 eV either way. Silica's is 9.9 eV against a measured 8.9 (Afanas'ev and Stesmans, 2000), and MgO's barriers on GaN are 2.3 eV for holes and 0.1 for electrons, against a measured 1.2 and 2.8 (Supardan and colleagues, 2019)."], "quench_ps": 13.8, "partly_crystallised": false, "strongest_bragg_peak_of_the_cations": 0.479, "barriers_ev": {"electrons": -0.103, "holes": 2.201}, "r2scan_gap_at_one_k_point_ev": 1.553, "largest_force_left_ev_angstrom": 0.213, "structure_from_learned_potential": {"lattice_angstrom": [[9.228, 5.328, 0.0], [-9.228, 5.328, 0.0], [0.0, 0.0, 47.145]], "sites_fractional": [["Si", 0.9971, 0.5006, 0.5823], ["Si", 0.1676, 0.838, 0.5817], ["Si", 0.9966, 0.0071, 0.582], ["Si", 0.1637, 0.3419, 0.5823], ["Si", 0.3343, 0.6667, 0.5704], ["Si", 0.3322, 0.1688, 0.5839], ["Si", 0.5025, 0.5048, 0.5818], ["Si", 0.6687, 0.8356, 0.582], ["Si", 0.4951, 0.9976, 0.5821], ["Si", 0.671, 0.3405, 0.5829], ["Si", 0.8346, 0.6705, 0.5827], ["Si", 0.8283, 0.1678, 0.582], ["C", 0.166, 0.6673, 0.568], ["C", 0.3325, 0.0031, 0.5682], ["C", 0.1667, 0.1727, 0.5694], ["C", 0.3349, 0.4999, 0.5666], ["C", 0.5024, 0.8349, 0.5674], ["C", 0.5005, 0.3362, 0.5696], ["C", 0.6686, 0.6702, 0.5684], ["C", 0.8298, 0.0021, 0.5677], ["C", 0.6625, 0.1681, 0.5689], ["C", 0.8352, 0.5053, 0.5681], ["C", 0.9997, 0.8381, 0.569], ["C", 0.9954, 0.3348, 0.5683], ["Si", 0.165, 0.6665, 0.527], ["Si", 0.3332, 0.0017, 0.5284], ["Si", 0.1666, 0.1674, 0.5289], ["Si", 0.3337, 0.4984, 0.5267], ["Si", 0.502, 0.835, 0.5269], ["Si", 0.5002, 0.3334, 0.5289], ["Si", 0.6678, 0.6673, 0.5283], ["Si", 0.833, 0.0003, 0.5281], ["Si", 0.6657, 0.1675, 0.5286], ["Si", 0.8332, 0.5005, 0.5283], ["Si", 0.9998, 0.8346, 0.5286], ["Si", 0.9983, 0.3328, 0.5283], ["C", 0.1667, 0.5, 0.5146], ["C", 0.3333, 0.8333, 0.5146], ["C", 0.1667, 1.0, 0.5146], ["C", 0.3333, 0.3333, 0.5146], ["C", 0.5, 0.6667, 0.5146], ["C", 0.5, 0.1667, 0.5146], ["C", 0.6667, 0.5, 0.5146], ["C", 0.8333, 0.8333, 0.5146], ["C", 0.6667, 1.0, 0.5146], ["C", 0.8333, 0.3333, 0.5146], ["C", 0.0, 0.6667, 0.5146], ["C", 0.0, 0.1667, 0.5146], ["Si", 0.1667, 0.5, 0.4745], ["Si", 0.3333, 0.8333, 0.4745], ["Si", 0.1667, 1.0, 0.4745], ["Si", 0.3333, 0.3333, 0.4745], ["Si", 0.5, 0.6667, 0.4745], ["Si", 0.5, 0.1667, 0.4745], ["Si", 0.6667, 0.5, 0.4745], ["Si", 0.8333, 0.8333, 0.4745], ["Si", 0.6667, 1.0, 0.4745], ["Si", 0.8333, 0.3333, 0.4745], ["Si", 0.0, 0.6667, 0.4745], ["Si", 0.0, 0.1667, 0.4745], ["C", 0.1667, 0.6667, 0.4611], ["C", 0.3333, 0.0, 0.4611], ["C", 0.1667, 0.1667, 0.4611], ["C", 0.3333, 0.5, 0.4611], ["C", 0.5, 0.8333, 0.4611], ["C", 0.5, 0.3333, 0.4611], ["C", 0.6667, 0.6667, 0.4611], ["C", 0.8333, 0.0, 0.4611], ["C", 0.6667, 0.1667, 0.4611], ["C", 0.8333, 0.5, 0.4611], ["C", 0.0, 0.8333, 0.4611], ["C", 0.0, 0.3333, 0.4611], ["Si", 0.1667, 0.6667, 0.421], ["Si", 0.3333, 0.0, 0.421], ["Si", 0.1667, 0.1667, 0.421], ["Si", 0.3333, 0.5, 0.421], ["Si", 0.5, 0.8333, 0.421], ["Si", 0.5, 0.3333, 0.421], ["Si", 0.6667, 0.6667, 0.421], ["Si", 0.8333, 0.0, 0.421], ["Si", 0.6667, 0.1667, 0.421], ["Si", 0.8333, 0.5, 0.421], ["Si", 0.0, 0.8333, 0.421], ["Si", 0.0, 0.3333, 0.421], ["C", 1.0, 0.5, 0.4078], ["C", 0.1667, 0.8333, 0.4078], ["C", 0.0, 0.0, 0.4078], ["C", 0.1667, 0.3333, 0.4078], ["C", 0.3333, 0.6667, 0.4078], ["C", 0.3333, 0.1667, 0.4078], ["C", 0.5, 0.5, 0.4078], ["C", 0.6667, 0.8333, 0.4078], ["C", 0.5, 1.0, 0.4078], ["C", 0.6667, 0.3333, 0.4078], ["C", 0.8333, 0.6667, 0.4078], ["C", 0.8333, 0.1667, 0.4078], ["Si", 1.0, 0.5, 0.3677], ["Si", 0.1667, 0.8333, 0.3677], ["Si", 0.0, 0.0, 0.3677], ["Si", 0.1667, 0.3333, 0.3677], ["Si", 0.3333, 0.6667, 0.3677], ["Si", 0.3333, 0.1667, 0.3677], ["Si", 0.5, 0.5, 0.3677], ["Si", 0.6667, 0.8333, 0.3677], ["Si", 0.5, 1.0, 0.3677], ["Si", 0.6667, 0.3333, 0.3677], ["Si", 0.8333, 0.6667, 0.3677], ["Si", 0.8333, 0.1667, 0.3677], ["C", 0.1667, 0.6667, 0.3543], ["C", 0.3333, 0.0, 0.3543], ["C", 0.1667, 0.1667, 0.3543], ["C", 0.3333, 0.5, 0.3543], ["C", 0.5, 0.8333, 0.3543], ["C", 0.5, 0.3333, 0.3543], ["C", 0.6667, 0.6667, 0.3543], ["C", 0.8333, 0.0, 0.3543], ["C", 0.6667, 0.1667, 0.3543], ["C", 0.8333, 0.5, 0.3543], ["C", 0.0, 0.8333, 0.3543], ["C", 0.0, 0.3333, 0.3543], ["H", 0.1667, 0.6667, 0.3316], ["H", 0.3333, 0.0, 0.3316], ["H", 0.1667, 0.1667, 0.3316], ["H", 0.3333, 0.5, 0.3316], ["H", 0.5, 0.8333, 0.3316], ["H", 0.5, 0.3333, 0.3316], ["H", 0.6667, 0.6667, 0.3316], ["H", 0.8333, 0.0, 0.3316], ["H", 0.6667, 0.1667, 0.3316], ["H", 0.8333, 0.5, 0.3316], ["H", 0.0, 0.8333, 0.3316], ["H", 0.0, 0.3333, 0.3316], ["Si", 0.9993, 0.5009, 0.0129], ["Si", 0.1665, 0.8351, 0.0], ["Si", 0.0015, 0.0028, 0.0002], ["Si", 0.1633, 0.3335, 0.9999], ["Si", 0.3337, 0.6632, 0.9979], ["Si", 0.3312, 0.1674, 0.9985], ["Si", 0.5036, 0.5007, 0.9968], ["Si", 0.6722, 0.8405, 0.9973], ["Si", 0.5007, 0.0064, 0.9977], ["Si", 0.6742, 0.3357, 0.9986], ["Si", 0.8397, 0.6705, 0.9982], ["Si", 0.8312, 0.1682, 0.9994], ["C", 0.1689, 0.669, 0.0134], ["C", 0.3322, 0.0014, 0.0127], ["C", 0.1675, 0.1688, 0.0133], ["C", 0.3349, 0.4991, 0.0123], ["C", 0.5003, 0.835, 0.011], ["C", 0.5023, 0.3331, 0.0112], ["C", 0.6698, 0.6696, 0.0112], ["C", 0.8357, 0.0041, 0.0131], ["C", 0.6675, 0.1681, 0.0132], ["C", 0.8334, 0.5036, 0.0147], ["C", 0.0019, 0.8359, 0.0134], ["C", 0.9975, 0.3326, 0.0148], ["Si", 0.1691, 0.669, 0.0544], ["Si", 0.3334, 0.001, 0.0529], ["Si", 0.1676, 0.1671, 0.0532], ["Si", 0.335, 0.5001, 0.0525], ["Si", 0.5007, 0.8336, 0.052], ["Si", 0.4998, 0.3328, 0.0522], ["Si", 0.6669, 0.6676, 0.052], ["Si", 0.8329, 0.0, 0.053], ["Si", 0.666, 0.1661, 0.053], ["Si", 0.8312, 0.5005, 0.0547], ["Si", 0.0, 0.8343, 0.0532], ["Si", 0.9992, 0.3312, 0.0549], ["C", 0.1667, 0.5, 0.0666], ["C", 0.3333, 0.8333, 0.0666], ["C", 0.1667, 1.0, 0.0666], ["C", 0.3333, 0.3333, 0.0666], ["C", 0.5, 0.6667, 0.0666], ["C", 0.5, 0.1667, 0.0666], ["C", 0.6667, 0.5, 0.0666], ["C", 0.8333, 0.8333, 0.0666], ["C", 0.6667, 1.0, 0.0666], ["C", 0.8333, 0.3333, 0.0666], ["C", 0.0, 0.6667, 0.0666], ["C", 0.0, 0.1667, 0.0666], ["Si", 0.1667, 0.5, 0.1068], ["Si", 0.3333, 0.8333, 0.1068], ["Si", 0.1667, 1.0, 0.1068], ["Si", 0.3333, 0.3333, 0.1068], ["Si", 0.5, 0.6667, 0.1068], ["Si", 0.5, 0.1667, 0.1068], ["Si", 0.6667, 0.5, 0.1068], ["Si", 0.8333, 0.8333, 0.1068], ["Si", 0.6667, 1.0, 0.1068], ["Si", 0.8333, 0.3333, 0.1068], ["Si", 0.0, 0.6667, 0.1068], ["Si", 0.0, 0.1667, 0.1068], ["C", 0.1667, 0.6667, 0.1202], ["C", 0.3333, 0.0, 0.1202], ["C", 0.1667, 0.1667, 0.1202], ["C", 0.3333, 0.5, 0.1202], ["C", 0.5, 0.8333, 0.1202], ["C", 0.5, 0.3333, 0.1202], ["C", 0.6667, 0.6667, 0.1202], ["C", 0.8333, 0.0, 0.1202], ["C", 0.6667, 0.1667, 0.1202], ["C", 0.8333, 0.5, 0.1202], ["C", 0.0, 0.8333, 0.1202], ["C", 0.0, 0.3333, 0.1202], ["Si", 0.1667, 0.6667, 0.1602], ["Si", 0.3333, 0.0, 0.1602], ["Si", 0.1667, 0.1667, 0.1602], ["Si", 0.3333, 0.5, 0.1602], ["Si", 0.5, 0.8333, 0.1602], ["Si", 0.5, 0.3333, 0.1602], ["Si", 0.6667, 0.6667, 0.1602], ["Si", 0.8333, 0.0, 0.1602], ["Si", 0.6667, 0.1667, 0.1602], ["Si", 0.8333, 0.5, 0.1602], ["Si", 0.0, 0.8333, 0.1602], ["Si", 0.0, 0.3333, 0.1602], ["C", 1.0, 0.5, 0.1735], ["C", 0.1667, 0.8333, 0.1735], ["C", 0.0, 0.0, 0.1735], ["C", 0.1667, 0.3333, 0.1735], ["C", 0.3333, 0.6667, 0.1735], ["C", 0.3333, 0.1667, 0.1735], ["C", 0.5, 0.5, 0.1735], ["C", 0.6667, 0.8333, 0.1735], ["C", 0.5, 1.0, 0.1735], ["C", 0.6667, 0.3333, 0.1735], ["C", 0.8333, 0.6667, 0.1735], ["C", 0.8333, 0.1667, 0.1735], ["Si", 1.0, 0.5, 0.2136], ["Si", 0.1667, 0.8333, 0.2136], ["Si", 0.0, 0.0, 0.2136], ["Si", 0.1667, 0.3333, 0.2136], ["Si", 0.3333, 0.6667, 0.2136], ["Si", 0.3333, 0.1667, 0.2136], ["Si", 0.5, 0.5, 0.2136], ["Si", 0.6667, 0.8333, 0.2136], ["Si", 0.5, 1.0, 0.2136], ["Si", 0.6667, 0.3333, 0.2136], ["Si", 0.8333, 0.6667, 0.2136], ["Si", 0.8333, 0.1667, 0.2136], ["C", 0.1667, 0.6667, 0.227], ["C", 0.3333, 0.0, 0.227], ["C", 0.1667, 0.1667, 0.227], ["C", 0.3333, 0.5, 0.227], ["C", 0.5, 0.8333, 0.227], ["C", 0.5, 0.3333, 0.227], ["C", 0.6667, 0.6667, 0.227], ["C", 0.8333, 0.0, 0.227], ["C", 0.6667, 0.1667, 0.227], ["C", 0.8333, 0.5, 0.227], ["C", 0.0, 0.8333, 0.227], ["C", 0.0, 0.3333, 0.227], ["H", 0.1667, 0.6667, 0.2497], ["H", 0.3333, 0.0, 0.2497], ["H", 0.1667, 0.1667, 0.2497], ["H", 0.3333, 0.5, 0.2497], ["H", 0.5, 0.8333, 0.2497], ["H", 0.5, 0.3333, 0.2497], ["H", 0.6667, 0.6667, 0.2497], ["H", 0.8333, 0.0, 0.2497], ["H", 0.6667, 0.1667, 0.2497], ["H", 0.8333, 0.5, 0.2497], ["H", 0.0, 0.8333, 0.2497], ["H", 0.0, 0.3333, 0.2497], ["Hf", 0.0536, 0.4688, 0.8167], ["O", 0.1618, 0.8283, 0.9648], ["Ba", 0.815, 0.2081, 0.8705], ["O", 0.088, 0.6517, 0.8014], ["O", 0.999, 0.5166, 0.6168], ["O", 0.0468, 0.4861, 0.858], ["Ba", 0.8945, 0.9083, 0.7193], ["O", 0.349, 0.8777, 0.6812], ["O", 0.989, 0.1422, 0.845], ["O", 0.2842, 0.541, 0.8266], ["O", 0.8073, 0.8429, 0.666], ["O", 0.0937, 0.0922, 0.7553], ["O", 0.6936, 0.8649, 0.9631], ["O", 0.2987, 0.9862, 0.9087], ["O", 0.743, 0.5217, 0.8922], ["Ba", 0.6381, 0.4108, 0.7127], ["Hf", 0.1758, 0.785, 0.7034], ["O", 0.4348, 0.6012, 0.8864], ["O", 0.8486, 0.3258, 0.8064], ["O", 0.3307, 0.1648, 0.6185], ["Hf", 0.2858, 0.1599, 0.7362], ["O", 0.5061, 0.4971, 0.9624], ["O", 0.9807, 0.0154, 0.6163], ["O", 0.0064, 0.0022, 0.9651], ["O", 0.8103, 0.3606, 0.6751], ["Hf", 0.0893, 0.1101, 0.8775], ["O", 0.4708, 0.6248, 0.67], ["Ba", 0.7059, 0.6832, 0.9278], ["O", 0.5404, 0.1851, 0.8655], ["O", 0.0882, 0.4365, 0.7044], ["Ba", 0.5504, 0.2442, 0.8005], ["O", 0.8309, 0.8536, 0.7925], ["Hf", 0.671, 0.6928, 0.7747], ["O", 0.0061, 0.9528, 0.9115], ["O", 0.8625, 0.6644, 0.9647], ["O", 0.7283, 0.9948, 0.9091], ["Ba", 0.9915, 0.6865, 0.8774], ["Hf", 0.2727, 0.6133, 0.87], ["Hf", 0.8573, 0.5191, 0.6457], ["O", 0.1504, 0.9492, 0.7132], ["O", 0.7587, 0.6354, 0.7442], ["Hf", 0.3494, 0.0103, 0.8625], ["O", 0.6696, 0.8359, 0.6172], ["O", 0.369, 0.2576, 0.6997], ["O", 0.4824, 0.9647, 0.6155], ["O", 0.4363, 0.1196, 0.7511], ["O", 0.1383, 0.9651, 0.8571], ["O", 0.0153, 0.2104, 0.9074], ["Ba", 0.5188, 0.4429, 0.8603], ["O", 0.5011, 0.5232, 0.616], ["O", 0.6944, 0.3594, 0.6172], ["Hf", 0.3213, 0.4075, 0.7948], ["O", 0.1265, 0.3222, 0.967], ["O", 0.4986, 0.0275, 0.964], ["Ba", 0.5502, 0.9769, 0.7227], ["O", 0.5414, 0.5385, 0.8022], ["Hf", 0.1676, 0.9805, 0.9398], ["Ba", 0.5424, 0.1482, 0.6511], ["O", 0.3492, 0.82, 0.8618], ["Ba", 0.0072, 0.5168, 0.9481], ["Hf", 0.9063, 0.2598, 0.6932], ["Ba", 0.5439, 0.247, 0.927], ["Ba", 0.4534, 0.8435, 0.9273], ["Ba", 0.2917, 0.695, 0.6381], ["O", 0.5645, 0.7789, 0.7561], ["Ba", 0.2888, 0.3347, 0.6536], ["O", 0.3084, 0.6479, 0.9642], ["O", 0.1685, 0.8247, 0.6154], ["Ba", 0.9849, 0.4935, 0.7509], ["O", 0.3053, 0.2455, 0.8138], ["O", 0.236, 0.7208, 0.7372], ["O", 0.2913, 0.2478, 0.8856], ["O", 0.6857, 0.5236, 0.6653], ["O", 0.1763, 0.3869, 0.6148], ["O", 0.3693, 0.0044, 0.8191], ["Hf", 0.6412, 0.6649, 0.6468], ["Hf", 0.8835, 0.0639, 0.9365], ["Ba", 0.1107, 0.9544, 0.8029], ["O", 0.7147, 0.0614, 0.676], ["Ba", 0.2879, 0.4152, 0.9282], ["Hf", 0.8255, 0.0223, 0.6455], ["Ba", 0.3484, 0.5513, 0.72], ["O", 0.3733, 0.3686, 0.755], ["O", 0.8276, 0.6658, 0.618], ["O", 0.818, 0.1574, 0.6164], ["O", 0.7128, 0.3564, 0.9656], ["O", 0.1763, 0.6132, 0.906], ["O", 0.0205, 0.6715, 0.6736], ["Ba", 0.1061, 0.9447, 0.6511], ["O", 0.129, 0.3967, 0.7822], ["O", 0.995, 0.1526, 0.6721], ["Ba", 0.3674, 0.7914, 0.7972], ["O", 0.8396, 0.1764, 0.9648], ["Ba", 0.9041, 0.124, 0.7867], ["O", 0.8189, 0.2036, 0.7316], ["O", 0.3102, 0.1558, 0.9627]]}, "structure_after_r2scan": {"lattice_angstrom": [[9.228, 5.328, 0.0], [-9.228, 5.328, 0.0], [0.0, 0.0, 47.145]], "sites_fractional": [["Si", 0.9962, 0.4977, 0.5819], ["Si", 0.1677, 0.8354, 0.5819], ["Si", 0.9985, 0.0044, 0.5826], ["Si", 0.1636, 0.3389, 0.5822], ["Si", 0.3341, 0.6658, 0.5703], ["Si", 0.3326, 0.1661, 0.5834], ["Si", 0.5017, 0.5034, 0.5816], ["Si", 0.6688, 0.8336, 0.5821], ["Si", 0.4941, 0.9942, 0.5818], ["Si", 0.6686, 0.3368, 0.5823], ["Si", 0.8328, 0.6676, 0.5825], ["Si", 0.8285, 0.1653, 0.5821], ["C", 0.1653, 0.6656, 0.5678], ["C", 0.3321, 0.0006, 0.568], ["C", 0.1668, 0.1703, 0.5695], ["C", 0.3341, 0.4988, 0.5667], ["C", 0.5026, 0.833, 0.5672], ["C", 0.4996, 0.3347, 0.5693], ["C", 0.6679, 0.6683, 0.5683], ["C", 0.8314, 0.0004, 0.5682], ["C", 0.6624, 0.1656, 0.5689], ["C", 0.8339, 0.5027, 0.568], ["C", 0.9996, 0.8356, 0.5693], ["C", 0.9954, 0.3324, 0.5683], ["Si", 0.165, 0.6662, 0.527], ["Si", 0.3331, 0.0011, 0.5284], ["Si", 0.1663, 0.1669, 0.5289], ["Si", 0.3335, 0.4983, 0.5266], ["Si", 0.502, 0.8344, 0.5267], ["Si", 0.5001, 0.3333, 0.5288], ["Si", 0.6677, 0.6671, 0.5283], ["Si", 0.8333, 0.9999, 0.5283], ["Si", 0.6656, 0.1669, 0.5287], ["Si", 0.833, 0.5, 0.5282], ["Si", 0.9998, 0.8343, 0.5288], ["Si", 0.9981, 0.3322, 0.5283], ["C", 0.1667, 0.5, 0.5146], ["C", 0.3333, 0.8333, 0.5146], ["C", 0.1667, 1.0, 0.5146], ["C", 0.3333, 0.3333, 0.5146], ["C", 0.5, 0.6667, 0.5146], ["C", 0.5, 0.1667, 0.5146], ["C", 0.6667, 0.5, 0.5146], ["C", 0.8333, 0.8333, 0.5146], ["C", 0.6667, 1.0, 0.5146], ["C", 0.8333, 0.3333, 0.5146], ["C", 0.0, 0.6667, 0.5146], ["C", 0.0, 0.1667, 0.5146], ["Si", 0.1667, 0.5, 0.4745], ["Si", 0.3333, 0.8333, 0.4745], ["Si", 0.1667, 1.0, 0.4745], ["Si", 0.3333, 0.3333, 0.4745], ["Si", 0.5, 0.6667, 0.4745], ["Si", 0.5, 0.1667, 0.4745], ["Si", 0.6667, 0.5, 0.4745], ["Si", 0.8333, 0.8333, 0.4745], ["Si", 0.6667, 1.0, 0.4745], ["Si", 0.8333, 0.3333, 0.4745], ["Si", 0.0, 0.6667, 0.4745], ["Si", 0.0, 0.1667, 0.4745], ["C", 0.1667, 0.6667, 0.4611], ["C", 0.3333, 0.0, 0.4611], ["C", 0.1667, 0.1667, 0.4611], ["C", 0.3333, 0.5, 0.4611], ["C", 0.5, 0.8333, 0.4611], ["C", 0.5, 0.3333, 0.4611], ["C", 0.6667, 0.6667, 0.4611], ["C", 0.8333, 0.0, 0.4611], ["C", 0.6667, 0.1667, 0.4611], ["C", 0.8333, 0.5, 0.4611], ["C", 0.0, 0.8333, 0.4611], ["C", 0.0, 0.3333, 0.4611], ["Si", 0.1667, 0.6667, 0.421], ["Si", 0.3333, 0.0, 0.421], ["Si", 0.1667, 0.1667, 0.421], ["Si", 0.3333, 0.5, 0.421], ["Si", 0.5, 0.8333, 0.421], ["Si", 0.5, 0.3333, 0.421], ["Si", 0.6667, 0.6667, 0.421], ["Si", 0.8333, 0.0, 0.421], ["Si", 0.6667, 0.1667, 0.421], ["Si", 0.8333, 0.5, 0.421], ["Si", 0.0, 0.8333, 0.421], ["Si", 0.0, 0.3333, 0.421], ["C", 1.0, 0.5, 0.4078], ["C", 0.1667, 0.8333, 0.4078], ["C", 0.0, 0.0, 0.4078], ["C", 0.1667, 0.3333, 0.4078], ["C", 0.3333, 0.6667, 0.4078], ["C", 0.3333, 0.1667, 0.4078], ["C", 0.5, 0.5, 0.4078], ["C", 0.6667, 0.8333, 0.4078], ["C", 0.5, 1.0, 0.4078], ["C", 0.6667, 0.3333, 0.4078], ["C", 0.8333, 0.6667, 0.4078], ["C", 0.8333, 0.1667, 0.4078], ["Si", 1.0, 0.5, 0.3677], ["Si", 0.1667, 0.8333, 0.3677], ["Si", 0.0, 0.0, 0.3677], ["Si", 0.1667, 0.3333, 0.3677], ["Si", 0.3333, 0.6667, 0.3677], ["Si", 0.3333, 0.1667, 0.3677], ["Si", 0.5, 0.5, 0.3677], ["Si", 0.6667, 0.8333, 0.3677], ["Si", 0.5, 1.0, 0.3677], ["Si", 0.6667, 0.3333, 0.3677], ["Si", 0.8333, 0.6667, 0.3677], ["Si", 0.8333, 0.1667, 0.3677], ["C", 0.1667, 0.6667, 0.3543], ["C", 0.3333, 0.0, 0.3543], ["C", 0.1667, 0.1667, 0.3543], ["C", 0.3333, 0.5, 0.3543], ["C", 0.5, 0.8333, 0.3543], ["C", 0.5, 0.3333, 0.3543], ["C", 0.6667, 0.6667, 0.3543], ["C", 0.8333, 0.0, 0.3543], ["C", 0.6667, 0.1667, 0.3543], ["C", 0.8333, 0.5, 0.3543], ["C", 0.0, 0.8333, 0.3543], ["C", 0.0, 0.3333, 0.3543], ["H", 0.1667, 0.6667, 0.3316], ["H", 0.3333, 0.0, 0.3316], ["H", 0.1667, 0.1667, 0.3316], ["H", 0.3333, 0.5, 0.3316], ["H", 0.5, 0.8333, 0.3316], ["H", 0.5, 0.3333, 0.3316], ["H", 0.6667, 0.6667, 0.3316], ["H", 0.8333, 0.0, 0.3316], ["H", 0.6667, 0.1667, 0.3316], ["H", 0.8333, 0.5, 0.3316], ["H", 0.0, 0.8333, 0.3316], ["H", 0.0, 0.3333, 0.3316], ["Si", 0.9978, 0.4993, 0.0122], ["Si", 0.1663, 0.8319, 0.0007], ["Si", 0.003, 0.0008, 0.9994], ["Si", 0.1642, 0.3337, 0.0], ["Si", 0.331, 0.6597, 0.9991], ["Si", 0.3315, 0.1636, 0.9979], ["Si", 0.5009, 0.4992, 0.9978], ["Si", 0.6715, 0.8347, 0.9974], ["Si", 0.4996, 0.9988, 0.9981], ["Si", 0.6696, 0.3332, 0.9985], ["Si", 0.8407, 0.6672, 0.9991], ["Si", 0.8306, 0.1669, 0.0002], ["C", 0.1676, 0.6667, 0.0143], ["C", 0.3332, 0.9989, 0.0126], ["C", 0.168, 0.1674, 0.0126], ["C", 0.334, 0.4974, 0.0132], ["C", 0.5007, 0.8306, 0.0114], ["C", 0.4999, 0.3309, 0.0113], ["C", 0.6701, 0.6669, 0.0114], ["C", 0.8357, 0.0014, 0.0125], ["C", 0.6653, 0.1653, 0.013], ["C", 0.8311, 0.4992, 0.0149], ["C", 0.0022, 0.8349, 0.0135], ["C", 0.9973, 0.3315, 0.0148], ["Si", 0.1683, 0.6682, 0.0547], ["Si", 0.3334, 0.0007, 0.0528], ["Si", 0.1679, 0.1669, 0.0528], ["Si", 0.3346, 0.4995, 0.0529], ["Si", 0.5009, 0.8326, 0.0521], ["Si", 0.4991, 0.332, 0.0521], ["Si", 0.6671, 0.6672, 0.0522], ["Si", 0.833, 0.9995, 0.0528], ["Si", 0.6655, 0.1657, 0.0528], ["Si", 0.831, 0.4996, 0.0547], ["Si", 0.0002, 0.8344, 0.0532], ["Si", 0.9992, 0.3314, 0.0549], ["C", 0.1667, 0.5, 0.0666], ["C", 0.3333, 0.8333, 0.0666], ["C", 0.1667, 1.0, 0.0666], ["C", 0.3333, 0.3333, 0.0666], ["C", 0.5, 0.6667, 0.0666], ["C", 0.5, 0.1667, 0.0666], ["C", 0.6667, 0.5, 0.0666], ["C", 0.8333, 0.8333, 0.0666], ["C", 0.6667, 1.0, 0.0666], ["C", 0.8333, 0.3333, 0.0666], ["C", 0.0, 0.6667, 0.0666], ["C", 0.0, 0.1667, 0.0666], ["Si", 0.1667, 0.5, 0.1068], ["Si", 0.3333, 0.8333, 0.1068], ["Si", 0.1667, 1.0, 0.1068], ["Si", 0.3333, 0.3333, 0.1068], ["Si", 0.5, 0.6667, 0.1068], ["Si", 0.5, 0.1667, 0.1068], ["Si", 0.6667, 0.5, 0.1068], ["Si", 0.8333, 0.8333, 0.1068], ["Si", 0.6667, 1.0, 0.1068], ["Si", 0.8333, 0.3333, 0.1068], ["Si", 0.0, 0.6667, 0.1068], ["Si", 0.0, 0.1667, 0.1068], ["C", 0.1667, 0.6667, 0.1202], ["C", 0.3333, 0.0, 0.1202], ["C", 0.1667, 0.1667, 0.1202], ["C", 0.3333, 0.5, 0.1202], ["C", 0.5, 0.8333, 0.1202], ["C", 0.5, 0.3333, 0.1202], ["C", 0.6667, 0.6667, 0.1202], ["C", 0.8333, 0.0, 0.1202], ["C", 0.6667, 0.1667, 0.1202], ["C", 0.8333, 0.5, 0.1202], ["C", 0.0, 0.8333, 0.1202], ["C", 0.0, 0.3333, 0.1202], ["Si", 0.1667, 0.6667, 0.1602], ["Si", 0.3333, 0.0, 0.1602], ["Si", 0.1667, 0.1667, 0.1602], ["Si", 0.3333, 0.5, 0.1602], ["Si", 0.5, 0.8333, 0.1602], ["Si", 0.5, 0.3333, 0.1602], ["Si", 0.6667, 0.6667, 0.1602], ["Si", 0.8333, 0.0, 0.1602], ["Si", 0.6667, 0.1667, 0.1602], ["Si", 0.8333, 0.5, 0.1602], ["Si", 0.0, 0.8333, 0.1602], ["Si", 0.0, 0.3333, 0.1602], ["C", 1.0, 0.5, 0.1735], ["C", 0.1667, 0.8333, 0.1735], ["C", 0.0, 0.0, 0.1735], ["C", 0.1667, 0.3333, 0.1735], ["C", 0.3333, 0.6667, 0.1735], ["C", 0.3333, 0.1667, 0.1735], ["C", 0.5, 0.5, 0.1735], ["C", 0.6667, 0.8333, 0.1735], ["C", 0.5, 1.0, 0.1735], ["C", 0.6667, 0.3333, 0.1735], ["C", 0.8333, 0.6667, 0.1735], ["C", 0.8333, 0.1667, 0.1735], ["Si", 1.0, 0.5, 0.2136], ["Si", 0.1667, 0.8333, 0.2136], ["Si", 0.0, 0.0, 0.2136], ["Si", 0.1667, 0.3333, 0.2136], ["Si", 0.3333, 0.6667, 0.2136], ["Si", 0.3333, 0.1667, 0.2136], ["Si", 0.5, 0.5, 0.2136], ["Si", 0.6667, 0.8333, 0.2136], ["Si", 0.5, 1.0, 0.2136], ["Si", 0.6667, 0.3333, 0.2136], ["Si", 0.8333, 0.6667, 0.2136], ["Si", 0.8333, 0.1667, 0.2136], ["C", 0.1667, 0.6667, 0.227], ["C", 0.3333, 0.0, 0.227], ["C", 0.1667, 0.1667, 0.227], ["C", 0.3333, 0.5, 0.227], ["C", 0.5, 0.8333, 0.227], ["C", 0.5, 0.3333, 0.227], ["C", 0.6667, 0.6667, 0.227], ["C", 0.8333, 0.0, 0.227], ["C", 0.6667, 0.1667, 0.227], ["C", 0.8333, 0.5, 0.227], ["C", 0.0, 0.8333, 0.227], ["C", 0.0, 0.3333, 0.227], ["H", 0.1667, 0.6667, 0.2497], ["H", 0.3333, 0.0, 0.2497], ["H", 0.1667, 0.1667, 0.2497], ["H", 0.3333, 0.5, 0.2497], ["H", 0.5, 0.8333, 0.2497], ["H", 0.5, 0.3333, 0.2497], ["H", 0.6667, 0.6667, 0.2497], ["H", 0.8333, 0.0, 0.2497], ["H", 0.6667, 0.1667, 0.2497], ["H", 0.8333, 0.5, 0.2497], ["H", 0.0, 0.8333, 0.2497], ["H", 0.0, 0.3333, 0.2497], ["Hf", 0.0603, 0.4198, 0.8156], ["O", 0.1639, 0.8202, 0.9656], ["Ba", 0.814, 0.1611, 0.8664], ["O", 0.073, 0.5977, 0.8032], ["O", 0.9971, 0.5109, 0.6164], ["O", 0.0505, 0.4286, 0.8572], ["Ba", 0.8976, 0.8459, 0.7181], ["O", 0.3352, 0.8087, 0.6826], ["O", 0.9808, 0.0706, 0.8456], ["O", 0.288, 0.5008, 0.8249], ["O", 0.8053, 0.84, 0.6667], ["O", 0.0928, 0.0542, 0.7507], ["O", 0.6946, 0.853, 0.9624], ["O", 0.3006, 0.9511, 0.9092], ["O", 0.7383, 0.4737, 0.8923], ["Ba", 0.6204, 0.3784, 0.7106], ["Hf", 0.1571, 0.709, 0.7028], ["O", 0.4289, 0.5518, 0.8866], ["O", 0.8546, 0.2776, 0.8049], ["O", 0.3334, 0.1597, 0.618], ["Hf", 0.2814, 0.1001, 0.7332], ["O", 0.4987, 0.5005, 0.9635], ["O", 0.9881, 0.0111, 0.6173], ["O", 0.0084, 0.9994, 0.9642], ["O", 0.7971, 0.3498, 0.6729], ["Hf", 0.0783, 0.0527, 0.8797], ["O", 0.4675, 0.6063, 0.6714], ["Ba", 0.7066, 0.6389, 0.9289], ["O", 0.5329, 0.1407, 0.8606], ["O", 0.0717, 0.4659, 0.7013], ["Ba", 0.5369, 0.1894, 0.7999], ["O", 0.8183, 0.8328, 0.7848], ["Hf", 0.6641, 0.6506, 0.7725], ["O", 0.998, 0.8923, 0.9114], ["O", 0.8683, 0.659, 0.9659], ["O", 0.7049, 0.0168, 0.9124], ["Ba", 0.9867, 0.6344, 0.8757], ["Hf", 0.2739, 0.569, 0.8689], ["Hf", 0.8506, 0.5138, 0.6442], ["O", 0.1505, 0.8896, 0.7138], ["O", 0.7657, 0.5862, 0.746], ["Hf", 0.3421, 0.9623, 0.8618], ["O", 0.6712, 0.8335, 0.6175], ["O", 0.3547, 0.1918, 0.6957], ["O", 0.4804, 0.9572, 0.615], ["O", 0.4346, 0.067, 0.7495], ["O", 0.1298, 0.9101, 0.8586], ["O", 0.003, 0.1527, 0.9081], ["Ba", 0.5099, 0.3896, 0.8602], ["O", 0.4991, 0.5216, 0.616], ["O", 0.6866, 0.3518, 0.6167], ["Hf", 0.3302, 0.3737, 0.7924], ["O", 0.1292, 0.3305, 0.967], ["O", 0.4984, 0.0032, 0.9642], ["Ba", 0.5444, 0.9309, 0.7181], ["O", 0.5482, 0.5037, 0.8019], ["Hf", 0.1702, 0.9626, 0.9391], ["Ba", 0.5415, 0.1396, 0.6497], ["O", 0.3497, 0.7778, 0.8619], ["Ba", 0.0209, 0.4986, 0.9483], ["Hf", 0.9012, 0.2611, 0.6911], ["Ba", 0.5755, 0.1932, 0.9254], ["Ba", 0.4395, 0.8044, 0.9274], ["Ba", 0.288, 0.6744, 0.6353], ["O", 0.5413, 0.708, 0.7514], ["Ba", 0.295, 0.3243, 0.652], ["O", 0.2982, 0.6398, 0.9657], ["O", 0.17, 0.8199, 0.6156], ["Ba", 0.951, 0.4787, 0.7553], ["O", 0.3069, 0.2141, 0.8134], ["O", 0.2229, 0.6781, 0.7409], ["O", 0.2806, 0.1932, 0.8871], ["O", 0.6813, 0.5188, 0.6657], ["O", 0.1766, 0.3788, 0.6151], ["O", 0.3423, 0.9553, 0.8183], ["Hf", 0.6383, 0.6603, 0.6471], ["Hf", 0.8564, 0.0421, 0.9392], ["Ba", 0.0885, 0.9465, 0.807], ["O", 0.7194, 0.0617, 0.6751], ["Ba", 0.2894, 0.3669, 0.9287], ["Hf", 0.8353, 0.0218, 0.6451], ["Ba", 0.3208, 0.5034, 0.7211], ["O", 0.3792, 0.3224, 0.753], ["O", 0.8219, 0.6602, 0.6177], ["O", 0.8191, 0.1538, 0.6166], ["O", 0.6982, 0.3524, 0.965], ["O", 0.1755, 0.5721, 0.9045], ["O", 0.0055, 0.6621, 0.6714], ["Ba", 0.118, 0.937, 0.6531], ["O", 0.1372, 0.3595, 0.7795], ["O", 0.0033, 0.166, 0.6713], ["Ba", 0.3426, 0.7541, 0.7916], ["O", 0.8394, 0.1768, 0.9652], ["Ba", 0.9002, 0.1049, 0.7732], ["O", 0.8204, 0.2066, 0.7298], ["O", 0.3126, 0.1451, 0.9622]]}, "definitions": "The barrier for holes is the channel's valence edge less the insulator's, and that for electrons is the insulator's conduction edge less the channel's. By our own rule, the glass's valence edge passes over one filled level for every 20 anions, which in oxides usually puts it 0.2 to 0.7 eV under the highest, and with nitrogen can put it further. Its conduction edge passes over up to as many empty levels that are spread over fewer than ten atoms.", "run_times": ["r²SCAN and HSE06 on the channel's crystal (8 atoms): 8 s on 16 vCPUs (Intel Xeon).", "melt, quench and vibrations of the glass with PET-MAD, 6 runs (96 atoms): 1,616 to 1,726 s each on 4 vCPUs (AMD EPYC).", "r²SCAN relaxation of the glass in the DFT code, 6 runs (96 atoms): 256 to 1,363 s each on 16 vCPUs (AMD EPYC, Intel Xeon).", "levels of the glass in the DFT code, once with HSE06 and twice with dielectric-dependent PBE0, 6 runs (96 atoms): 517 to 951 s each on 16 vCPUs (AMD EPYC).", "melt and quench of the insulator on the channel with PET-MAD, 10 runs (264 atoms): 1,079 to 1,382 s each on 16 vCPUs (AMD EPYC).", "r²SCAN relaxation of the stack in the DFT code, 10 runs (360 atoms): 238 to 875 s each on 16 vCPUs (Intel Xeon)."]}